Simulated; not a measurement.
{"series": "Core levels of the products of the adsorption of oxidants on amorphous Si₃N₄ with 4.3 NH₂ and 4.3 NH per nm²", "what_changes": "the oxidant", "about": "These values are gathered from the members' own records, and the series may have further members that aren't given here. A pair of members is compared in the methods that have both. The methods disagree on it if two put it in opposite orders, each by more than any stated margin, and it's otherwise too close to tell if one is within that margin. Signs are counted likewise. A percentage is null where the mean size is within the margin. Agreement between methods doesn't show that they're right.", "quantities": [{"quantity": "O 1s binding energy from the clean face's vacuum level, in eV", "methods_and_checks": ["Plane-wave PAW DFT in VASP 6.6.1, as the difference of total energies with and without a core hole, corrected on a surface for the hole's periodic images. Each functional takes the same structure, which r²SCAN+rVV10 in our DFT code relaxed, mostly from a learned potential's proposal. Each element's binding energies are tied to one measured line, so the functionals' agreement on their size shows little, and it's their changes between members that test them. The runs have a frozen core, and on our test molecules r²SCAN's 2p shifts of Al, Si, P and S were on average 6 to 7% larger than all-electron PySCF's, by up to 0.6 eV, and some metals' were off by as large a share or more. A small shift whose initial- and final-state parts nearly cancel can be off by a larger one. A member with unlike atoms of an element gives the sort that its note names. Unless the quantity names an element, that atom can be of another element from one member to the next, as the one that binds comes first. Outside metals each face has its own zero, its vacuum level, so a change of binding energy between faces includes that of their potentials, and spectra wouldn't show it as it stands. Members can differ in their site and coverage, and their own records have the known errors."], "members": [{"member": "O2", "note": "1s of O in O2, bonded to O, and to Si of the surface; its own record has a doubt; its sort is unchecked against measurements. Its energy was slow to settle, probably as electrons drifted into a level that the hole pulls down, so every functional's value may include some or all of that transfer.", "r²SCAN": 534.45, "HSE06": 534.55, "PBEsol": 534.53}, {"member": "CO2", "note": "1s of O in CO2, bonded to C, and to Si of the surface; its sort is unchecked against measurements", "r²SCAN": 537.04, "HSE06": 537.05, "PBEsol": 537.02}], "agreement": {"margin": 0.1, "all methods": {"on_each_member's_sign": {"agree": 2, "disagree": 0}, "on_each_pair's_order": {"agree": 1, "disagree": 0}}, "HSE06 against r²SCAN": {"on_each_member's_sign": {"agree": 2, "disagree": 0}, "on_each_pair's_order": {"agree": 1, "disagree": 0}, "mean_difference": 0.055, "mean_absolute_difference_as_percent_of_the_mean_size": 0.0, "mean_absolute_difference_in_changes_between_members_as_percent_of_their_mean_size": 3.5}, "PBEsol against r²SCAN": {"on_each_member's_sign": {"agree": 2, "disagree": 0}, "on_each_pair's_order": {"agree": 1, "disagree": 0}, "mean_difference": 0.03, "mean_absolute_difference_as_percent_of_the_mean_size": 0.0, "mean_absolute_difference_in_changes_between_members_as_percent_of_their_mean_size": 3.9}}}, {"quantity": "shift from the substrate's own line, of a surface atom that the species has changed, in eV", "methods_and_checks": ["Plane-wave PAW DFT in VASP 6.6.1, as the difference of total energies with and without a core hole, corrected on a surface for the hole's periodic images. Each functional takes the same structure, which r²SCAN+rVV10 in our DFT code relaxed, mostly from a learned potential's proposal. Each element's binding energies are tied to one measured line, so the functionals' agreement on their size shows little, and it's their changes between members that test them. The runs have a frozen core, and on our test molecules r²SCAN's 2p shifts of Al, Si, P and S were on average 6 to 7% larger than all-electron PySCF's, by up to 0.6 eV, and some metals' were off by as large a share or more. A small shift whose initial- and final-state parts nearly cancel can be off by a larger one. A member with unlike atoms of an element gives the sort that its note names. Unless the quantity names an element, that atom can be of another element from one member to the next, as the one that binds comes first. Outside metals each face has its own zero, its vacuum level, so a change of binding energy between faces includes that of their potentials, and spectra wouldn't show it as it stands. Members can differ in their site and coverage, and their own records have the known errors."], "members": [{"member": "O2", "note": "2p3/2 of surface Si bonded to 3 N, and to O of the species; its sort is unchecked against measurements", "r²SCAN": -0.11, "HSE06": -0.08, "PBEsol": -0.11}, {"member": "CO2", "note": "2p3/2 of surface Si bonded to 3 N, and to O of the species; its sort is unchecked against measurements", "r²SCAN": 0.35, "HSE06": 0.36, "PBEsol": 0.32}], "agreement": {"margin": 0.1, "all methods": {"on_each_member's_sign": {"agree": 1, "disagree": 0, "too_close_to_tell": 1}, "on_each_pair's_order": {"agree": 1, "disagree": 0}}, "HSE06 against r²SCAN": {"on_each_member's_sign": {"agree": 1, "disagree": 0, "too_close_to_tell": 1}, "on_each_pair's_order": {"agree": 1, "disagree": 0}, "mean_difference": 0.02, "mean_absolute_difference_as_percent_of_the_mean_size": 8.7, "mean_absolute_difference_in_changes_between_members_as_percent_of_their_mean_size": 4.3}, "PBEsol against r²SCAN": {"on_each_member's_sign": {"agree": 2, "disagree": 0}, "on_each_pair's_order": {"agree": 1, "disagree": 0}, "mean_difference": -0.015, "mean_absolute_difference_as_percent_of_the_mean_size": 6.5, "mean_absolute_difference_in_changes_between_members_as_percent_of_their_mean_size": 6.5}}}]}